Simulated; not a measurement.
{"formula": "RbNa2HgF8", "space_group": "P-1", "property": "orbital make-up of the electronic states", "method": {"name": "r²SCAN, with Löwdin's projections of the states", "program": "our DFT code", "known_error": "In our tests on 61 crystals, our DFT code and VASP agreed within 0.05 eV on a centre and 1 point on a share nine times in ten, but another choice of orbitals often changes a share by 10 to 60% of itself, and typically moves a centre by 0.1 eV, or by 0.3 for an early metal's d and 0.7 for a metal's p."}, "notes": ["Our DFT code projects the states on free atoms' orbitals, made orthogonal by Löwdin's method, and our own script averages over energy, so counts and shares are approximate.", "A shell's centre is the mean energy of the middle 80% of its filled states, over all its element's atoms, and its marks are the means around their 10% and 90% points. Its count includes its share of the bonds, so a formally empty shell has one too.", "What a shell has below the lowest energy that is counted, as in the 2s bands of N, O and F, is left out, so its count can be short.", "Energies are from the valence-band top, and states are counted down to −12 eV, or −17 for Rb 4p and Hg 5d. A shell may have gaps between its marks, so its centre is a mean and needn't be a level. Weight in a distant band can pull a mark far out, and the centre too.", "The shares of the highest filled and the lowest empty state are means over any states that are degenerate with them. Those within 0.3 eV can differ, since a flatter band nearby can outweigh that state.", "The rest of the states lies in shells that aren't named, such as most elements' outer s, or in no orbital, as between the atoms. Most metals' empty p shells aren't projected on, so their neighbours' counts and shares take in part of that weight.", "These states are calculated without spin–orbit coupling, which would split Hg 5d and Rb 4p.", "The remaining notes are on the crystal's structure and ground state.", "The gap of a halide in r²SCAN is typically 25 to 35% too narrow, by our tests.", "r²SCAN can choose the wrong magnetic order, or give one to a crystal that really has none."], "structure": {"cell": {"a": 5.101, "b": 4.933, "c": 7.879, "alpha": 90.24, "beta": 90.19, "gamma": 91.41}, "sites": [["Rb", "1a", 0, 0, 0], ["Na", "2i", 0.4989, 0.4996, 0.7236], ["Hg", "1b", 0, 0, 0.5], ["F", "2i", 0.2271, 0.8506, 0.3042], ["F", "2i", 0.2496, 0.3397, 0.4988], ["F", "2i", 0.2315, 0.856, 0.6956], ["F", "2i", 0.3095, 0.4825, 0.9998]], "relaxed_in": "r²SCAN", "starting_structure": "a calculated one from the Alexandria database"}, "values": {"filled_shells": {"Rb 4p": {"electrons_per_atom": 6.0, "centre_eV": -6.95, "lower_mark_eV": -7.0, "upper_mark_eV": -6.5}, "Hg 5d": {"electrons_per_atom": 9.2, "centre_eV": -5.37, "lower_mark_eV": -6.5, "upper_mark_eV": -1.7}, "F 2p": {"electrons_per_atom": 5.6, "centre_eV": -1.64, "lower_mark_eV": -4.0, "upper_mark_eV": -0.8}}, "shares_within_0.3_eV_of_the_valence_band_top_percent": {"F 2p": 70, "Hg 5d": 28, "the rest": 1}, "shares_within_0.3_eV_of_the_conduction_band_bottom_percent": {"F 2p": 69, "Hg 5d": 29, "the rest": 2}, "shares_of_the_highest_filled_state_percent": {"F 2p": 71, "Hg 5d": 28, "the rest": 1}, "shares_of_the_lowest_empty_state_percent": {"F 2p": 69, "Hg 5d": 29, "the rest": 2}}, "ground_state": {"method": "r²SCAN", "program": "our DFT code", "energy_above_hull_meV_per_atom": 35, "magnetic_order": "antiferromagnetic"}, "notes_on_the_results": {"notes": ["The highest energy at which Rb 4p holds most of the states is −6.85 eV, and the next band begins 0.10 eV above that.", "The remaining notes are on the crystal's structure and ground state.", "The crystal's structure is within 0.1 Å of space group P2/m."]}, "run_times": {"this_property": ["Our DFT code, r²SCAN single point with density of states (24 atoms, 45 k-points, 539-point k-mesh for the density of states, spin-polarised): 2.3 min on 16 vCPUs (Intel Xeon)."]}}